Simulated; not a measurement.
{"formula": "Y2Se2S", "space_group": "Immm", "property": "Bader charges", "method": {"name": "r²SCAN+rVV10, with Bader's analysis of the density", "program": "our DFT code", "known_error": "In our tests on over 100 crystals, our DFT code's and VASP's mean charges of an element differed by 0.01 e in the median, and by about 0.3 e at most, in perchlorates, where our DFT code's match a calculation with all the electrons."}, "notes": ["A Bader charge is not an oxidation state: in a salt it's usually smaller, and in an alloy it also counts how the atoms share the space.", "Our own script averages the atoms' charges, and gives any maximum of the density on a bond between two like atoms of a non-metal or metalloid to those atoms.", "The remaining notes are on the crystal's structure and ground state.", "The gap in r²SCAN+rVV10 is typically 20 to 30% too narrow, by our tests."], "structure": {"cell": {"a": 3.971, "b": 5.656, "c": 12.222}, "sites": [["Y", "4i", 0, 0, 0.1567], ["Se", "4j", 0.5, 0, 0.3223], ["S", "2b", 0, 0.5, 0.5]], "relaxed_in": "r²SCAN+rVV10", "starting_structure": "a calculated one, made by putting other elements into a structure from the Materials Project or the Crystallography Open Database and relaxing it with the learned potential PET-OMat"}, "values": {"mean_charges_e": {"Y": 1.99, "Se": -1.29, "S": -1.38}, "mean_basin_volumes_Å3": {"Y": 14.9, "Se": 36.3, "S": 34.4}}, "ground_state": {"method": "r²SCAN+rVV10", "program": "our DFT code", "energy_above_hull_meV_per_atom": 37, "magnetic_order": "none"}, "notes_on_the_results": {"notes": ["The remaining notes are on the crystal's structure and ground state.", "The crystal lies 37 meV per atom above another structure of this formula, one built by analogy with a form of Sm₂Se₂S, in space group Cmcm."]}, "run_times": {"this_property": ["Our DFT code, r²SCAN+rVV10 single point with Bader charges (5 atoms, 320 k-points): 13 s on 4 vCPUs (AMD EPYC)."]}}